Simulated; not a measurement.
{"formula": "(H3O)Fe(AsF6)2F", "space_group": "Pnma", "property": "refractive index and optical absorption", "method": {"name": "r²SCAN+U+rVV10 by independent particles, moved to HSE06's gap, without excitons, local fields, phonons or spin–orbit coupling", "program": "dft", "known_error": "We have no test on magnets, and in our tests on 54 other crystals with direct gaps over 1.2 eV, it missed the refractive index measured below the gap by 3% on average."}, "notes": ["In a magnet one shift for all transitions is crude, and those within an ion's own shell, which colour many such crystals, are missing. Local fields would lower the index and the absorption most for light polarised perpendicular to its chains.", "The onsets share the error of HSE06's gap. In our tests on 44 magnetic insulators of 3d metals, HSE06 missed the measured gap, mostly an edge of absorption, by 0.7 eV on average, and was usually too wide.", "The remaining notes are on the crystal's structure and ground state.", "In our tests on five chlorides and bromides, the gap in r²SCAN with a U was up to 1.5 eV too narrow. We have tested no fluoride, whose gap may be several eV too narrow.", "r²SCAN+U+rVV10 can choose the wrong magnetic order, or give one to a crystal that really has none."], "caution": "Some of these results are doubtful; see the notes after them.", "values": {"refractive_index_at_long_wavelengths": 1.45, "electronic_permittivity": 2.12, "refractive_index_at_589_nm": 1.46, "refractive_index_at_589_nm_by_polarisation": {"along a": 1.45, "along b": 1.47, "along c": 1.47}, "birefringence_at_long_wavelengths": 0.018, "birefringence_at_589_nm": 0.019, "abbe_number": 73, "onset_of_direct_absorption_at_1_per_μm_eV": 5.67, "onset_above_band_gap_eV": 2.37, "onset_of_direct_absorption_at_10_per_μm_eV": 7.63, "direct_absorption_at_589_nm_per_μm": 0, "efficiency_of_an_ideal_solar_cell_0.5_μm_thick_by_direct_absorption_percent": 0.1}, "structure": {"cell": {"a": 12.222, "b": 7.168, "c": 10.373}, "sites": [["Fe", "4a", 0, 0, 0], ["H", "4c", 0.1661, 0.25, 0.4354], ["H", "8d", 0.1529, 0.1353, 0.5738], ["As", "4c", 0.3462, 0.25, 0.2514], ["As", "4c", 0.4038, 0.25, 0.7833], ["O", "4c", 0.1771, 0.25, 0.5301], ["F", "4c", 0.0447, 0.25, 0.7374], ["F", "4c", 0.0542, 0.25, 0.0125], ["F", "4c", 0.2065, 0.25, 0.2856], ["F", "4c", 0.2642, 0.25, 0.7929], ["F", "4c", 0.4835, 0.25, 0.2223], ["F", "8d", 0.1047, 0.5794, 0.1589], ["F", "8d", 0.0846, 0.5759, 0.3969], ["F", "8d", 0.137, 0.5791, 0.8725], ["F", "8d", 0.1759, 0.578, 0.6376]], "relaxed_in": "r²SCAN+U+rVV10 (U = 2.5 eV on Fe)", "starting_structure": "a calculated one from the Materials Project"}, "ground_state": {"method": "r²SCAN+U+rVV10", "program": "dft", "energy_above_hull_meV_per_atom": 28, "magnetic_order": "antiferromagnetic"}, "notes_on_the_results": {"notes": ["Every transition is moved up by 0.73 eV, which makes the least direct gap 3.29 eV, as in HSE06. That is also its band gap.", "The transition across r²SCAN+U+rVV10's least direct gap, at Γ, is forbidden or nearly so: its Kane energy 2|p|²/m is under 0.01 eV. No transition at that point up to 3.0 eV higher has a mean Kane energy of 1 eV.", "Direct absorption that is under 1 per μm, but can still matter in a thick piece, begins at the least direct gap of 3.29 eV.", "Some polarisation reaches 1 per μm at 4.55 eV, but from 4.61 to 5.50 eV none does, and only at 5.79 eV do they all. By axis, it is first reached at 5.51 eV along a, 5.79 eV along b and 4.55 eV along c. In between, the strongest absorption falls back to 0.00 per μm, at 4.98 eV.", "Up to 10 eV, the mean ε₂, smoothed by 0.1 eV, has peaks of 0.29 at 6.5 eV and 1.3 at 8.9 eV.", "A weaker band lies below the main absorption, and the onset at 1 per μm may be either's.", "The remaining notes are on the crystal's structure and ground state.", "The crystal's relaxation moved far from the starting structure."]}, "run_times": {"this_property": ["HSE06 single point with band energies (80 atoms, 4 k-points, bands at 6 k-points, spin-polarised): 4.4 min on 32 vCPUs (Intel Xeon).", "r²SCAN+U+rVV10 single point with independent-particle optics (80 atoms, 54 k-points, 520 bands, k·p interpolation between the k-points, spin-polarised): 7.2 min on 16 vCPUs (Intel Xeon).", "r²SCAN+U+rVV10 single point with independent-particle optics (80 atoms, 54 k-points, 1 k-point for the optics, 136 empty bands, spin-polarised): 13 min on 16 vCPUs (Intel Xeon).", "Together these used 7.6 vCPU-hours."]}}